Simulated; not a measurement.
{"formula": "Ca2Ni15Cu2", "space_group": "R-3m", "property": "plasma frequency and Fermi velocity", "method": {"name": "r²SCAN", "program": "The DFT code and BoltzTraP2 26.3.1", "known_error": "In our tests on 28 metals, its plasma frequencies missed the measured ones by 13% in the median and were mostly too high, most of all in the magnets Fe and FeSn, at 1.7 and 2.6 times the measured."}, "notes": ["BoltzTraP2 interpolated the bands from 5253 irreducible k-points. The sums over the Fermi surface are at 300 K, without spin–orbit coupling. The plasma frequency is Drude's, unscreened. All electrons are taken to have one mean free path λ, which isn't calculated. Correlations that make electrons heavier are left out.", "These are the figures of the magnetic order that is given, and can change much with that order.", "The remaining notes are on the crystal's structure and ground state.", "r²SCAN can give a metal moments that are too large, or that the real one lacks, and can choose the wrong order."], "structure": {"cell": {"a": 8.285, "c": 11.921}, "sites": [["Ca", "6c", 0, 0, 0.344], ["Ni", "9d", 0.5, 0, 0.5], ["Ni", "18f", 0.2913, 0, 0], ["Ni", "18h", 0.1653, 0.8347, 0.1797], ["Cu", "6c", 0, 0, 0.0993]], "relaxed_in": "r²SCAN", "starting_structure": "a calculated one from the Alexandria database"}, "values": {"plasma_frequency_eV": 3.5, "rms_fermi_velocity_1e5_m_per_s": 2.45, "resistivity_times_mean_free_path_1e-16_ohm_m2": 14.3, "lowest_plasma_frequency_eV": 3.47, "highest_plasma_frequency_eV": 3.51, "resistivity_times_mean_free_path_along_best_axis_1e-16_ohm_m2": 14.1, "resistivity_times_mean_free_path_along_worst_axis_1e-16_ohm_m2": 14.3, "spin_polarisation_of_current_percent": 54}, "ground_state": {"method": "r²SCAN", "program": "dft", "energy_above_hull_meV_per_atom": 19, "magnetic_order": "ferromagnetic"}, "notes_on_the_results": {"notes": ["The plasma frequency is 3.51 eV in the ab plane and 3.47 along c, with a root mean square of 3.50.", "The resistivity times λ is 14.3 × 10⁻¹⁶ Ω m² in the ab plane and 14.1 along c, with a harmonic mean of 14.3.", "The mean plasma frequency is 3.07 eV for the majority spin and 1.67 eV for the minority spin, which add in squares. In these sums the two spins have 0.14 and 0.82 states per eV and atom, with root-mean-square velocities of 5.59 and 1.27 × 10⁵ m/s. With one relaxation time, the current's spin polarisation is 54%, in favour of the majority spin."]}, "run_times": {"this_property": ["r²SCAN single point with band energies, 49 runs (19 atoms, 500 k-points, spin-polarised): from 40 s (bands at 145 k-points) to 3.4 min (bands at 228 k-points) on 16 vCPUs, summing to 81 min.", "BoltzTraP2, band interpolation and Boltzmann transport, 5 runs (19 atoms): from 12 s (24 bands, 50 irreducible k-points) to 59 s (25 bands, 2,128 irreducible k-points) on 4 vCPUs (AMD EPYC), summing to 2.1 min.", "BoltzTraP2, band interpolation and Boltzmann transport (19 atoms, 25 bands, 5,253 irreducible k-points): 4.0 min on 32 vCPUs (AMD EPYC).", "Together these used 24 vCPU-hours."]}}